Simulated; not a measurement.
{"formula": "C26H40P2", "space_group": "P-1", "property": "band gap", "method": {"name": "HSE06, without phonons or spin–orbit coupling, but for the values that name the coupling", "program": "dft", "known_error": "In our tests on crystals of molecules or rare-gas atoms, HSE06's gap was 2 to 4.6 eV narrower than our G₀W₀'s and 3.8 narrower than one measured band gap, though 0.3 above one edge of absorption."}, "notes": ["Coordinates of k are in the reciprocal axes of the conventional cell."], "structure": {"cell": {"a": 6.923, "b": 7.146, "c": 12.605, "alpha": 89.74, "beta": 77.59, "gamma": 73.47}, "sites": [["C", "2i", 0.0149, 0.1997, 0.1021], ["C", "2i", 0.0376, 0.7532, 0.7865], ["C", "2i", 0.1081, 0.6939, 0.9638], ["C", "2i", 0.1643, 0.7901, 0.4545], ["C", "2i", 0.2131, 0.6011, 0.7425], ["C", "2i", 0.2789, 0.4358, 0.3893], ["C", "2i", 0.2864, 0.5422, 0.9204], ["C", "2i", 0.3323, 0.1156, 0.6612], ["C", "2i", 0.3414, 0.4946, 0.8075], ["C", "2i", 0.3425, 0.6232, 0.3915], ["C", "2i", 0.4229, 0.0101, 0.8389], ["C", "2i", 0.4202, 0.4455, 0.9961], ["C", "2i", 0.495, 0.0874, 0.7289], ["H", "2i", 0.0567, 0.1636, 0.2659], ["H", "2i", 0.0391, 0.8324, 0.4111], ["H", "2i", 0.0687, 0.7292, 0.051], ["H", "2i", 0.1006, 0.7461, 0.5346], ["H", "2i", 0.1496, 0.0791, 0.0671], ["H", "2i", 0.1533, 0.4553, 0.3466], ["H", "2i", 0.1895, 0.2259, 0.7009], ["H", "2i", 0.2125, 0.9193, 0.4673], ["H", "2i", 0.2239, 0.3969, 0.4722], ["H", "2i", 0.2524, 0.5665, 0.6554], ["H", "2i", 0.2849, 0.1166, 0.8863], ["H", "2i", 0.2939, -0.0213, 0.653], ["H", "2i", 0.3239, 0.4462, 0.0773], ["H", "2i", 0.383, 0.8752, 0.8279], ["H", "2i", 0.3846, 0.1594, 0.5794], ["H", "2i", 0.3633, 0.0212, 0.3144], ["H", "2i", 0.4073, 0.3132, 0.348], ["H", "2i", 0.4724, 0.5986, 0.4317], ["H", "2i", 0.4582, 0.0207, 0.1136], ["H", "2i", 0.5028, 0.2932, 0.9692], ["P", "2i", 0.4146, 0.6954, 0.2499]], "relaxed_in": "r²SCAN+rVV10", "starting_structure": "a measured one from the Crystallography Open Database"}, "values": {"band_gap_eV": 4.46, "gap_type": "direct", "valence_top_at": "zone-boundary point k = (0, 0.5, 0)", "conduction_bottom_at": "zone-boundary point k = (0, 0.5, 0)", "least_direct_gap_eV": 4.46, "band_gap_with_spin_orbit_eV": 4.46}, "ground_state": {"method": "r²SCAN+rVV10", "program": "dft", "energy_above_hull_meV_per_atom": 87, "band_gap_eV": 3.62, "magnetic_order": "none"}, "notes_on_the_results": {"notes": ["The conduction bands are as low at the zone-boundary point k = (0, 0.5, −0.5), to within 0.01 eV.", "Spin–orbit coupling doesn't change the gap in r²SCAN on this structure, and so is taken not to change HSE06's."]}, "run_times": {"this_property": ["HSE06 single point with band energies (68 atoms, 12 k-points, bands at 7 k-points): 34 s on 16 vCPUs (AMD EPYC).", "r²SCAN single point, 2 runs (68 atoms): 7 s (24 k-points) and 19 s (80 k-points) on 16 vCPUs (AMD EPYC).", "r²SCAN single point with band energies, 2 runs (68 atoms, 24 k-points): 18 s (bands at 59 k-points) and 27 s (bands at 103 k-points) on 16 vCPUs (AMD EPYC).", "r²SCAN+SOC single point with band energies (68 atoms, 24 k-points, with a search for the band edges over many further k-points): 27 s on 16 vCPUs (AMD EPYC).", "Together these used 35 vCPU-minutes.", "Of these, the runs added for a study of the band edges with spin–orbit coupling (methods run: r²SCAN, r²SCAN+SOC) used 26 vCPU-minutes.", "A calculation may also rest on runs that weren't added for it."]}}